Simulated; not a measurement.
{"formula": "C12H19Cl3O2", "space_group": "P2_1", "property": "band gap under pressure", "method": {"name": "r²SCAN+rVV10, from cells of slightly less and more volume with the shape and atoms relaxed, at 0 K", "program": "dft", "known_error": "In our tests of r²SCAN on nine mostly stiff crystals without moments, the gap's dE/d ln V was on average 1.0 eV from the measured one and its dE/dP 7 meV per GPa, though a soft crystal's error per GPa can be many times that."}, "notes": ["Its molecules, chains or layers are only weakly bound to one another, so the modulus, and any slope per GPa, is rough.", "The remaining notes are on the crystal's structure and ground state.", "In a crystal of molecules, the gap in r²SCAN+rVV10 was typically 35 to 45% narrower than by G₀W₀ in our tests."], "caution": "Some of these results are doubtful; see the notes after them.", "structure": {"cell": {"a": 9.487, "b": 5.862, "c": 12.893, "beta": 107.02}, "sites": [["C", "2a", 0.0145, -0.0026, 0.265], ["C", "2a", 0.0373, 0.3271, 0.8262], ["C", "2a", 0.1094, 0.1203, 0.7927], ["C", "2a", 0.107, 0.5613, 0.6847], ["C", "2a", 0.1587, 0.3826, 0.0134], ["C", "2a", 0.1753, 0.3517, 0.6467], ["C", "2a", 0.2281, 0.5722, 0.494], ["C", "2a", 0.2309, 0.1875, 0.7427], ["C", "2a", 0.2942, 0.4126, 0.59], ["C", "2a", 0.2945, 0.5, 0.0937], ["C", "2a", 0.345, 0.1971, 0.5441], ["C", "2a", 0.4286, 0.528, 0.6676], ["H", "2a", 0.0223, 0.0264, 0.7336], ["H", "2a", 0.0579, 0.1476, 0.2348], ["H", "2a", 0.0516, 0.7795, 0.1406], ["H", "2a", 0.0612, 0.6785, 0.6172], ["H", "2a", 0.1067, 0.9171, 0.3259], ["H", "2a", 0.0862, 0.2639, 0.5851], ["H", "2a", 0.1304, 0.4954, 0.4373], ["H", "2a", 0.1512, 0.0061, 0.8621], ["H", "2a", 0.1964, 0.7369, 0.5197], ["H", "2a", 0.1932, 0.6551, 0.7448], ["H", "2a", 0.2519, 0.1103, 0.4873], ["H", "2a", 0.2763, 0.0329, 0.7177], ["H", "2a", 0.3086, 0.6057, 0.45], ["H", "2a", 0.321, 0.2679, 0.8054], ["H", "2a", 0.4006, 0.0762, 0.6072], ["H", "2a", 0.4003, 0.6897, 0.6985], ["H", "2a", 0.423, 0.244, 0.4999], ["H", "2a", 0.4816, 0.42, 0.7369], ["H", "2a", 0.5109, 0.5642, 0.6256], ["O", "2a", 0.0832, 0.2478, 0.0432], ["O", "2a", 0.1492, 0.4449, 0.9139], ["Cl", "2a", 0.2926, 0.4577, 0.2289], ["Cl", "2a", 0.2983, 0.7963, 0.0677], ["Cl", "2a", 0.4524, 0.3644, 0.0723]], "relaxed_in": "r²SCAN+rVV10", "starting_structure": "a measured one from the Crystallography Open Database"}, "values": {"gap_slope_with_pressure_meV_per_GPa": -66.7, "gap_slope_with_log_volume_eV": 0.63, "least_direct_gap_slope_with_log_volume_eV": 0.51, "hydrostatic_bulk_modulus_GPa": 9.5}, "ground_state": {"method": "r²SCAN+rVV10", "program": "dft", "energy_above_hull_meV_per_atom": 145, "band_gap_eV": 4.74, "magnetic_order": "none"}, "notes_on_the_results": {"notes": ["With 2% less and more volume (steps of 0.02 in ln V), and the shape and atoms relaxed, the pressure changes by +0.21 and −0.17 GPa, which is a bulk modulus of 9.5 GPa. Each 1% of volume changes a by 0.35%, b by 0.38% and c by 0.26%, and the angles too.", "The r²SCAN+rVV10 gap changes by −12 meV when squeezed and by +13 meV when stretched, so dE/d ln V is 0.63 eV and dE/dP is −66.7 meV per GPa.", "The least direct gap changes by −10 meV when squeezed and by +11 meV when stretched, so its dE/d ln V is 0.51 eV and its dE/dP is −54.0 meV per GPa.", "A slope of under 1 eV in the volume is within the method's error, so even its sign is unsure.", "The remaining notes are on the crystal's structure and ground state.", "Its volume ends 5% smaller than in the measured structure from which it began. The calculation leaves out thermal and zero-point expansion."]}, "run_times": {"this_property": ["r²SCAN+rVV10 relaxation in a fixed cell, 9 runs (72 atoms, 60 k-points): from 51 s (2 steps) to 3.7 min (9 steps) on 16 vCPUs, summing to 19 min.", "r²SCAN+rVV10 single point with band energies, 3 runs (72 atoms, 18 k-points, bands at 39 k-points): 48 to 79 s each on 16 vCPUs, summing to 3.1 min.", "Together these used 6.0 vCPU-hours."]}}